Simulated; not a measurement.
{"formula": "Sr3SnS4", "space_group": "Pmm2", "property": "Bader charges", "method": {"name": "r²SCAN+rVV10, with Bader's analysis of the density", "program": "our DFT code", "known_error": "In our tests on over 100 crystals, our DFT code's and VASP's mean charges of an element differed by 0.01 e in the median, and by about 0.3 e at most, in perchlorates, where our DFT code's match a calculation with all the electrons."}, "notes": ["Sites are numbered by element in the order of the structure's list, and are given only where an element's atoms differ by 0.05 e or more.", "A Bader charge is not an oxidation state: in a salt it's usually smaller, and in an alloy it also counts how the atoms share the space.", "Our own script averages the atoms' charges, and gives any maximum of the density on a bond between two like atoms of a non-metal or metalloid to those atoms.", "The values leave out spin–orbit coupling."], "caution": "The crystal's structure or ground state is in some doubt; see the notes after the results.", "structure": {"cell": {"a": 4.207, "b": 11.939, "c": 4.259}, "sites": [["Sr", "1a", 0, 0, 0], ["Sr", "2h", 0.5, 0.2536, 0.4984], ["Sn", "1b", 0, 0.5, 0.0011], ["S", "1c", 0.5, 0, 0.4997], ["S", "1d", 0.5, 0.5, 0.4058], ["S", "2g", 0, 0.252, 0.0009]], "relaxed_in": "r²SCAN+rVV10", "starting_structure": "a calculated one from the Open Quantum Materials Database"}, "values": {"mean_charges_e": {"Sr": 1.52, "Sn": 1.0, "S": -1.39}, "charges_of_unlike_sites_e": {"S1": -1.52, "S2": -1.17, "S3": -1.44}, "mean_basin_volumes_Å3": {"Sr": 18.7, "Sn": 24.4, "S": 33.3}}, "ground_state": {"method": "r²SCAN+rVV10", "program": "our DFT code", "energy_above_hull_meV_per_atom": 28, "magnetic_order": "none"}, "notes_on_the_results": {"notes": ["The remaining notes are on the crystal's structure and ground state.", "At its size, the gap in r²SCAN+rVV10 is typically 20 to 40% too narrow, by our tests, and can be under half the real one."]}, "run_times": {"this_property": ["Our DFT code, r²SCAN+rVV10 single point with Bader charges (8 atoms, 196 k-points): 19 s on 4 vCPUs (AMD EPYC)."]}}